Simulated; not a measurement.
{"formula": "Tl4O3", "space_group": "P2_1/m", "property": "large polarons", "method": {"name": "r²SCAN+rVV10, by Fröhlich's model and Feynman's solution of it, from the band masses, the Born charges and the vibrations at Γ, with the response to a field in r²SCAN", "program": "dft", "known_error": "In our tests on six simple semiconductors and halides, the electrons' coupling lay within 20% of the value that follows from measurements in five (listed by Devreese, arXiv:cond-mat/0004497) and was half of it in CuCl (whose measured phonon we took from memory), and holes, edges of d or f bands and compounds of Pb, Bi or Po weren't tested."}, "notes": ["Spin–orbit coupling is left out. Where an edge is made of the levels of Tl, other than s levels, it can change that carrier's mass severalfold, and the other values change with the mass.", "Masses are in electron masses, at the polar phonons' energy from each band edge, and α is the Fröhlich coupling. The model leaves out short-range forces, which can trap a carrier whatever its α.", "Here k is in the reciprocal vectors of the cell that is given."], "caution": "Some of these results are doubtful; see the notes after them.", "values": {"electron_frohlich_coupling": 1.05, "electron_polaron_binding_meV": 33, "electron_polaron_mass_m_e": 0.33, "hole_frohlich_coupling": 1.7, "hole_polaron_binding_meV": 54, "hole_polaron_mass_m_e": 0.98, "mean_longitudinal_polar_phonon_meV": 31}, "structure": {"cell": {"a": 7.572, "b": 3.473, "c": 10.874, "beta": 109.25}, "sites": [["Tl", "2e", 0.075, 0.25, 0.3912], ["Tl", "2e", 0.2763, 0.25, 0.8671], ["Tl", "2e", 0.5663, 0.25, 0.3668], ["Tl", "2e", 0.8044, 0.25, 0.8552], ["O", "2e", 0.1354, 0.25, 0.6111], ["O", "2e", 0.7213, 0.25, 0.5984], ["O", "2e", 0.9767, 0.25, 0.174]], "relaxed_in": "r²SCAN+rVV10", "starting_structure": "a calculated one from the Materials Project"}, "ground_state": {"method": "r²SCAN+rVV10", "program": "dft", "energy_above_hull_meV_per_atom": 0, "magnetic_order": "none"}, "notes_on_the_results": {"notes": ["ε∞ is 8.53 and ε₀ is 36.7, and 1/ε∞ − 1/ε₀, as a mean over directions, is 0.0883. The longitudinal polar modes that screen most lie between 7 and 52 meV. One mean stands for them only roughly.", "Electrons, at a point near k = (0.15, 0, −0.31): the conductivity mass is 0.27, and α uses ⟨√m⟩² = 0.28. Summed over the polar modes, α is 1.05, and with a mean phonon of 31 meV the length √(ħ/2mω) is 21.0 Å. The polaron is bound by 32.9 meV, and its mass is 0.33.", "Holes, at a point near k = (0.5, 0.17, −0.5): the conductivity mass is 0.71, and α uses ⟨√m⟩² = 0.72. Summed over the polar modes, α is 1.70, and with a mean phonon of 31 meV the length √(ħ/2mω) is 13.1 Å. The polaron is bound by 53.7 meV, and its mass is 0.98.", "With so narrow a calculated gap, ε∞ and a light band's mass can be far off, and the polarons' values with them.", "The remaining notes are on the crystal's structure and ground state.", "At its size, the gap in r²SCAN+rVV10 is typically 20 to 40% too narrow, by our tests, and can be under half the real one."]}, "run_times": {"this_property": ["r²SCAN+rVV10 finite-difference Γ-point phonons with their ground state, 2 runs (14 atoms): 3.9 min (336 k-points) and 4.2 min (96 k-points) on 16 vCPUs.", "r²SCAN DFPT permittivity and Born charges with their ground state (14 atoms, 96 k-points, further k-points of its own for the field's response): 2.0 min on 16 vCPUs (AMD EPYC).", "r²SCAN+rVV10 single point with band energies, 2 runs (14 atoms, 36 k-points): 20 s (bands at 197 k-points) and 24 s (bands at 196 k-points) on 16 vCPUs (Intel Xeon).", "r²SCAN+rVV10 single point with band energies, 2 runs (14 atoms, 36 k-points): 12 s (bands at 1 k-point) and 12 s (bands at 15 k-points) on 4 vCPUs (Intel Xeon).", "Together these used 2.9 vCPU-hours."]}}